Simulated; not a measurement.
{"material": "amorphous Sb₄₀Se₃₆S₂₄", "family": "infrared chalcogenide glasses", "design": {"base": "Se", "second": "S", "second_percent": 24, "third": "Sb", "third_percent": 40, "fourth": null, "fourth_percent": 0}, "nominal_atomic_percent": {"S": 24.0, "Sb": 40.0, "Se": 36.0}, "method": "One cell of this glass, which learned potentials quenched from the melt and DFT then relaxed. One cell's values scatter about the glass's. The melts were cooled under a load, which was chosen to bring six trial glasses near their measured densities. So fast a quench leaves more disorder than a real glass has, and the composition may really crystallise or unmix. VASP then calculated the cells in r²SCAN+rVV10 at one k-point, without spin. A cell counts as relaxed if no force is over 0.15 eV/Å. A learned potential proposes how the ions follow a strain or a field, and directions in which it slides are pinned. That can leave one cell's modulus a fifth too high. The moduli are Voigt's averages, an upper bound. Neighbours are counted within 0.4 Å of the sum of their covalent radii but not across four-membered rings, and their means are over the atoms. The mean bond length averages each kind of bond's median. The formation energy is from the elements' crystals and molecules, whose runs had their own cutoff and k-meshes, with no correction. The electrons' responses are plain r²SCAN's. The spectrum is of independent electrons on a finer mesh, with the empty bands raised by HSE06's shift. Tauc's line is fitted where α is 100,000 to 400,000 per cm. The index is at 1550 nm, from that spectrum alone. The index leaves out the defects' absorption, below the Tauc gap or under 0.25 eV in r²SCAN. A nearly gapless cell's index can be a fifth from the others'.", "check_against_measurements": {"summary": "Against measurements on chalcogenide films and glasses, this method's mean error, and its root-mean-square error in a change, were: density 3% low and 4% (32 cases, and 1 with no value); Young's modulus 14% low and 20% (32 cases); index 7% high and 11% (18 cases); dielectric constant κ 4% high and 24% (8 cases, and 2 with no value); Tauc gap 22% low and 29% (27 cases). Over amorphous materials of all sorts, they were 1% high and 2% for 50 bond lengths, and 1% high and 13% for 53 coordination numbers. Between like materials the Tauc gap did no better than predicting no change. There were too few cases to judge dielectric constant κ. No formation energy or thermal conductivity was compared.", "properties": {"density": {"bar": "met", "least_change_taken_as_resolved": "10%"}, "Young's modulus": {"bar": "missed, with an error in a change of 20%, against a bar of 13% and 44% for predicting no change", "least_change_taken_as_resolved": "22%"}, "refractive index": {"bar": "missed, with an error in a change of 11%, against a bar of 3.5% and 22% for predicting no change", "least_change_taken_as_resolved": "13%"}, "mean bond length": {"bar": "missed, with an error in a change of 2.7% among films, against a bar of 2% and 22% for predicting no change", "least_change_taken_as_resolved": "4%"}, "mean coordination number": {"bar": "missed, with an error in a change of 13% (15% among films), against a bar of 10% and 69% for predicting no change", "least_change_taken_as_resolved": "17%"}}, "failed": {"Tauc gap, between like materials": "an error in a change of 29%, against a bar of 9% and 24% for predicting no change"}}, "atoms_in_the_cell": {"S": 24, "Sb": 40, "Se": 36}, "density_g_per_cm3": 4.829, "youngs_modulus_gpa": 20.676, "mean_coordination": 2.52, "mean_bond_length_angstrom": 2.584, "formation_energy_ev_per_atom": -0.215, "static_dielectric_constant": 27.673, "refractive_index": 3.125, "tauc_gap_ev": 1.587, "bulk_modulus_gpa": 16.659, "shear_modulus_gpa": 7.994, "electronic_dielectric_constant": 9.472, "hse06_gap_between_levels_at_gamma_ev": 1.672, "failures": [], "structure_from_the_learned_potential": {"cubic_cell_side_angstrom": 14.285, "positions_angstrom": {"S": [[9.905, 13.1, 3.137], [12.45, 10.219, 7.14], [14.227, 1.995, 3.425], [0.812, 5.567, 5.184], [9.222, 12.549, 7.524], [6.945, 5.283, 1.399], [4.269, 5.654, 6.218], [13.783, 13.101, 9.203], [2.419, 12.561, 10.751], [10.128, 0.439, 14.138], [10.923, 3.696, 7.661], [13.285, 8.513, 13.631], [3.41, 6.129, 2.313], [4.328, 7.467, 9.311], [6.073, 7.427, 4.203], [7.845, 9.767, 9.541], [6.43, 2.195, 11.237], [2.671, 13.443, 7.456], [4.235, 2.329, 1.919], [4.153, 9.728, 2.261], [3.262, 12.007, 14.051], [3.216, 1.188, 12.798], [4.564, 9.561, 6.54], [7.444, 6.984, 11.82]], "Sb": [[5.732, 7.428, 7.242], [5.008, 0.046, 7.511], [2.094, 4.25, 11.637], [12.843, 8.114, 11.235], [1.416, 0.369, 9.329], [6.534, 3.378, 6.808], [9.848, 11.299, 9.632], [8.575, 12.107, 1.28], [5.215, 2.477, 13.597], [1.244, 5.005, 2.828], [4.416, 13.372, 12.345], [9.462, 2.863, 9.426], [1.282, 11.544, 12.686], [1.317, 1.176, 1.331], [10.844, 10.959, 5.434], [12.301, 0.208, 7.751], [6.264, 8.768, 1.389], [1.225, 0.698, 5.232], [12.612, 6.25, 0.207], [3.64, 8.014, 3.972], [13.329, 4.537, 9.569], [7.037, 11.337, 7.011], [9.096, 7.702, 10.167], [2.278, 7.956, 14.044], [9.598, 7.961, 3.702], [11.05, 12.945, 12.761], [11.219, 2.48, 13.244], [13.359, 7.439, 5.097], [3.527, 9.781, 8.82], [0.4, 11.169, 6.697], [12.059, 0.711, 2.669], [5.928, 4.952, 3.596], [5.563, 0.381, 2.334], [0.397, 11.844, 2.564], [2.443, 4.258, 7.221], [8.833, 0.371, 4.793], [5.703, 8.764, 11.836], [5.443, 4.274, 10.564], [9.308, 4.538, 1.614], [10.37, 6.085, 7.127]], "Se": [[9.32, 8.915, 6.217], [11.792, 5.691, 11.441], [11.31, 5.796, 4.653], [7.832, 10.276, 2.991], [2.016, 9.161, 11.712], [8.779, 12.781, 11.447], [5.879, 12.451, 9.087], [13.896, 13.846, 0.352], [10.137, 6.975, 0.913], [10.771, 11.139, 0.345], [12.264, 3.259, 1.17], [8.062, 1.45, 7.743], [14.042, 7.133, 2.354], [2.412, 13.574, 2.877], [14.239, 1.987, 7.399], [10.483, 9.091, 11.831], [13.124, 12.958, 4.303], [3.84, 2.874, 9.023], [5.783, 13.029, 5.391], [8.106, 4.702, 5.204], [7.529, 1.887, 3.118], [4.649, 7.013, 13.456], [1.214, 5.542, 13.771], [8.963, 3.754, 13.474], [12.733, 6.844, 7.939], [7.175, 5.025, 8.725], [6.626, 10.433, 13.687], [1.132, 9.092, 8.099], [1.151, 10.07, 4.425], [1.202, 6.009, 9.937], [0.108, 2.681, 11.473], [11.331, 1.09, 9.965], [10.963, 1.864, 4.777], [6.486, 0.273, 14.118], [11.695, 9.429, 3.368], [3.125, 2.57, 5.277]]}}, "structure_relaxed_by_dft": {"cubic_cell_side_angstrom": 14.289, "positions_angstrom": {"S": [[9.835, 13.172, 3.121], [12.542, 10.256, 7.064], [14.149, 2.048, 3.395], [0.991, 5.951, 5.348], [9.32, 12.483, 7.519], [6.944, 5.351, 1.448], [4.338, 5.637, 6.254], [13.87, 13.061, 9.173], [2.497, 12.534, 10.659], [10.115, 0.447, 14.049], [10.997, 3.714, 7.632], [13.297, 8.568, 13.713], [3.49, 6.195, 2.416], [4.353, 7.431, 9.356], [6.127, 7.475, 4.28], [7.814, 9.715, 9.523], [6.395, 2.083, 11.264], [2.703, 13.54, 7.366], [4.122, 2.284, 1.937], [4.146, 9.797, 2.361], [3.071, 11.749, 13.988], [3.198, 1.012, 12.827], [4.69, 9.58, 6.634], [7.357, 6.978, 11.881]], "Sb": [[5.798, 7.392, 7.311], [5.05, 0.069, 7.411], [2.078, 4.147, 11.699], [12.783, 8.143, 11.345], [1.448, 0.405, 9.305], [6.555, 3.377, 6.814], [9.853, 11.208, 9.611], [8.558, 12.097, 1.251], [5.185, 2.36, 13.548], [1.413, 5.018, 3.149], [4.396, 13.171, 12.425], [9.565, 2.877, 9.436], [1.192, 11.446, 12.44], [1.358, 1.34, 1.324], [10.845, 11.014, 5.44], [12.326, 0.092, 7.714], [6.224, 8.801, 1.45], [1.18, 0.763, 5.206], [12.635, 6.222, 0.242], [3.668, 8.087, 4.083], [13.266, 4.621, 9.607], [7.022, 11.297, 7.007], [9.049, 7.662, 10.247], [2.191, 7.945, 13.998], [9.635, 7.837, 3.767], [11.073, 12.941, 12.707], [11.108, 2.549, 13.148], [13.429, 7.847, 4.833], [3.579, 9.765, 8.898], [0.513, 11.166, 6.555], [11.998, 0.662, 2.683], [5.941, 5.015, 3.65], [5.494, 0.366, 2.401], [0.361, 12.02, 2.15], [2.394, 4.356, 7.211], [8.767, 0.36, 4.842], [5.653, 8.779, 11.871], [5.405, 4.185, 10.579], [9.283, 4.511, 1.634], [10.472, 6.108, 7.169]], "Se": [[9.391, 8.956, 6.244], [11.807, 5.674, 11.612], [11.386, 5.882, 4.688], [7.888, 10.267, 2.982], [1.914, 9.032, 11.589], [8.815, 12.757, 11.393], [5.906, 12.513, 9.056], [13.895, 13.918, 0.338], [10.146, 6.931, 0.966], [10.815, 11.202, 0.358], [12.239, 3.328, 1.024], [8.117, 1.475, 7.803], [14.222, 7.121, 2.366], [2.391, 13.642, 2.721], [14.191, 1.967, 7.342], [10.384, 9.061, 11.947], [13.155, 12.909, 4.103], [3.852, 2.838, 8.955], [5.755, 12.938, 5.325], [8.142, 4.725, 5.236], [7.411, 1.924, 3.241], [4.579, 7.007, 13.444], [1.228, 5.481, 13.857], [8.831, 3.755, 13.498], [12.77, 6.874, 8.148], [7.173, 4.984, 8.793], [6.596, 10.46, 13.729], [1.202, 9.143, 8.073], [1.038, 9.986, 4.284], [1.217, 5.949, 10.004], [0.124, 2.575, 11.507], [11.408, 1.064, 9.915], [10.963, 1.799, 4.827], [6.447, 0.184, 14.189], [11.641, 9.443, 3.284], [3.013, 2.694, 5.199]]}}, "run_times": ["melt and quench on a learned NEP in LAMMPS, and an anneal on PET-MAD-S 1.6, 6 runs (100 atoms): 1,071 to 1,383 s each on 4 vCPUs (AMD EPYC).", "r²SCAN+rVV10 relaxation in VASP, 6 runs (100 atoms): 610 to 1,688 s each on 16 vCPUs (AMD EPYC, Intel Xeon).", "r²SCAN response to a field in VASP, 4 runs (100 atoms): 2,133 to 2,936 s each on 16 vCPUs (AMD EPYC).", "r²SCAN+rVV10 force constants in VASP, 4 runs (100 atoms): 634 to 862 s each on 16 vCPUs (AMD EPYC).", "r²SCAN+rVV10 elastic constants in VASP, 6 runs (100 atoms): 749 to 1,389 s each on 16 vCPUs (AMD EPYC, Intel Xeon).", "HSE06 levels in VASP, 4 runs (100 atoms): 150 to 272 s each on 16 vCPUs (AMD EPYC, Intel Xeon).", "r²SCAN optical spectrum in VASP, 4 runs (100 atoms): 561 to 920 s each on 16 vCPUs (AMD EPYC)."]}